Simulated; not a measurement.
{"material": "amorphous Si₆₃Sr₂₀Mg₁₇ oxide", "family": "silicate glasses and oxynitrides", "design": {"base": "Si", "second": "Sr", "second_percent": 20, "third": "Mg", "third_percent": 17, "fourth": null, "fourth_percent": 0, "nitrogen": 0}, "nominal_atomic_percent": {"Mg": 6.46, "O": 61.98, "Si": 23.95, "Sr": 7.6}, "method": "One cell of this glass, which learned potentials quenched from the melt and DFT then relaxed. One cell's values scatter about the glass's. Springs kept the hot anions from pairing. So fast a quench leaves more disorder than a real glass has, and the composition may really crystallise or unmix. VASP then calculated the cells in r²SCAN+rVV10 at one k-point, without spin. A cell counts as relaxed if no force is over 0.15 eV/Å. A learned potential proposes how the ions follow a strain or a field, and directions in which it slides are pinned. That can leave one cell's modulus a fifth too high. The moduli are Voigt's averages, an upper bound. Neighbours are counted within 1.32 times the cation's usual distance to its three nearest anions, and their means are over the cations. The mean bond length averages each kind of bond's median. The formation energy is from the elements' crystals and molecules, whose runs had their own cutoff and k-meshes, with no correction. The electrons' responses are plain r²SCAN's. The spectrum is of independent electrons on a finer mesh, with the empty bands raised by HSE06's shift. Tauc's line is fitted where α is 30,000 to 200,000 per cm, and no gap is given where it ends well below the cells' lowest transitions. The index is at 633 nm, from ε∞ in a finite field, with that spectrum's dispersion.", "check_against_measurements": {"summary": "Against measurements on dense films and bulk glasses of oxides and oxynitrides, this method's mean error, and its root-mean-square error in a change, were: density 1% low and 5% (45 cases); Young's modulus 18% low and 21% (29 cases); index 1% high and 3% (34 cases); dielectric constant κ 3% low and 37% (76 cases); Tauc gap 13% low and 23% (31 cases, and 1 with no value). Over amorphous materials of all sorts, they were 1% high and 2% for 50 bond lengths, and 1% high and 13% for 53 coordination numbers. No formation energy or thermal conductivity was compared.", "properties": {"density": {"bar": "met", "least_change_taken_as_resolved": "12%"}, "Young's modulus": {"bar": "missed, with an error in a change of 21% (23% among films), against a bar of 11% and 64% for predicting no change", "least_change_taken_as_resolved": "26%"}, "refractive index": {"bar": "missed, with an error in a change of 4.1% among films, against a bar of 3.5% and 19% for predicting no change", "least_change_taken_as_resolved": "7%"}, "dielectric constant κ": {"bar": "missed, with an error in a change of 37% (45% among films), against a bar of 15% and 90% for predicting no change", "least_change_taken_as_resolved": "57%"}, "Tauc gap": {"bar": "missed, with an error in a change of 23%, against a bar of 9% and 39% for predicting no change", "least_change_taken_as_resolved": "26%"}, "mean bond length": {"bar": "missed, with an error in a change of 2.7% among films, against a bar of 2% and 22% for predicting no change", "least_change_taken_as_resolved": "4%"}, "mean coordination number": {"bar": "missed, with an error in a change of 13% (15% among films), against a bar of 10% and 69% for predicting no change", "least_change_taken_as_resolved": "17%"}}}, "atoms_in_the_cell": {"Mg": 6, "O": 62, "Si": 24, "Sr": 8}, "density_g_per_cm3": 3.029, "youngs_modulus_gpa": 78.823, "mean_coordination": 4.605, "mean_bond_length_angstrom": 1.978, "formation_energy_ev_per_atom": -3.035, "static_dielectric_constant": 6.874, "refractive_index": 1.593, "tauc_gap_ev": 5.538, "bulk_modulus_gpa": 47.001, "shear_modulus_gpa": 32.291, "electronic_dielectric_constant": 2.499, "hse06_gap_between_levels_at_gamma_ev": 4.351, "failures": [], "structure_from_the_learned_potential": {"cubic_cell_side_angstrom": 11.193, "positions_angstrom": {"Mg": [[2.775, 8.598, 8.477], [10.021, 0.497, 7.264], [1.791, 8.099, 4.867], [7.334, 1.536, 8.058], [0.228, 9.31, 6.864], [0.309, 1.442, 3.326]], "O": [[3.092, 10.366, 9.841], [2.857, 10.359, 2.078], [0.533, 3.201, 2.519], [5.719, 6.95, 6.059], [0.945, 9.486, 8.949], [9.774, 1.817, 4.439], [11.014, 8.668, 4.987], [7.09, 3.148, 9.019], [6.128, 4.346, 6.55], [1.731, 7.988, 2.69], [9.107, 9.294, 10.107], [3.819, 3.266, 7.594], [5.669, 10.088, 10.277], [7.3, 3.14, 0.372], [2.633, 10.091, 5.335], [6.246, 5.247, 10.418], [0.559, 6.074, 4.011], [10.052, 0.413, 2.406], [5.539, 3.261, 2.281], [5.696, 5.87, 3.722], [5.493, 10.153, 2.141], [4.679, 8.922, 8.082], [10.724, 7.004, 1.618], [2.027, 5.151, 7.302], [2.482, 3.059, 0.684], [4.226, 1.162, 3.013], [2.721, 1.938, 9.48], [10.229, 3.304, 10.449], [2.884, 4.519, 9.733], [4.547, 5.759, 8.057], [6.437, 7.73, 9.899], [1.935, 6.955, 9.233], [7.152, 9.624, 8.159], [10.115, 4.146, 5.706], [6.578, 7.548, 1.949], [1.646, 8.946, 0.229], [3.048, 3.643, 3.104], [5.094, 8.395, 3.961], [7.234, 6.098, 8.083], [3.12, 0.842, 6.907], [4.359, 0.649, 0.428], [0.737, 0.225, 10.915], [6.144, 1.56, 6.521], [4.879, 2.973, 4.779], [9.019, 2.138, 6.955], [8.736, 6.123, 10.252], [8.704, 0.418, 8.877], [4.885, 0.893, 8.846], [7.606, 4.884, 2.271], [4.846, 3.076, 10.585], [9.62, 9.737, 7.435], [7.977, 10.972, 3.95], [1.627, 5.428, 1.661], [10.864, 6.307, 7.893], [4.016, 8.132, 1.448], [3.287, 6.648, 4.821], [7.623, 3.156, 4.957], [1.67, 1.455, 4.706], [1.652, 7.818, 6.868], [8.052, 2.166, 2.501], [0.582, 0.081, 6.642], [8.268, 6.937, 3.823]], "Si": [[0.794, 6.594, 2.52], [5.943, 9.016, 9.071], [8.817, 0.952, 3.338], [3.328, 4.723, 8.202], [6.189, 2.955, 5.738], [2.546, 8.84, 1.563], [7.242, 6.348, 9.747], [5.339, 8.535, 2.324], [9.148, 2.895, 5.527], [3.634, 1.736, 8.131], [1.878, 3.846, 1.947], [7.087, 6.315, 2.978], [4.249, 11.187, 1.908], [4.827, 6.893, 4.671], [1.481, 10.215, 10.282], [3.231, 3.136, 10.479], [7.095, 3.346, 1.957], [8.691, 9.961, 8.741], [5.912, 5.794, 7.178], [4.476, 11.148, 10.158], [1.255, 6.563, 7.848], [1.943, 0.293, 5.803], [6.348, 3.637, 10.323], [4.394, 2.752, 3.279]], "Sr": [[9.464, 4.253, 8.539], [9.796, 1.101, 11.07], [5.119, 10.339, 5.954], [9.861, 6.613, 5.579], [1.472, 4.1, 5.101], [9.521, 9.069, 3.179], [9.844, 4.711, 0.964], [10.795, 7.63, 10.279]]}}, "structure_relaxed_by_dft": {"cubic_cell_side_angstrom": 11.127, "positions_angstrom": {"Mg": [[2.767, 8.562, 8.464], [10.008, 0.516, 7.27], [1.814, 8.078, 4.843], [7.292, 1.532, 8.014], [0.24, 9.269, 6.821], [0.309, 1.388, 3.287]], "O": [[3.074, 10.314, 9.823], [2.839, 10.292, 2.076], [0.488, 3.153, 2.49], [5.691, 6.958, 6.006], [0.929, 9.463, 8.893], [9.718, 1.776, 4.415], [10.969, 8.626, 4.95], [7.04, 3.17, 8.927], [6.137, 4.373, 6.493], [1.736, 7.92, 2.68], [9.041, 9.255, 10.096], [3.817, 3.267, 7.523], [5.654, 10.054, 10.256], [7.252, 3.074, 0.342], [2.648, 10.003, 5.274], [6.199, 5.227, 10.387], [0.52, 6.014, 3.99], [9.983, 0.332, 2.41], [5.5, 3.208, 2.253], [5.657, 5.8, 3.692], [5.477, 10.081, 2.095], [4.654, 8.875, 8.064], [10.628, 6.995, 1.624], [1.999, 5.134, 7.255], [2.428, 2.995, 0.656], [4.211, 1.134, 3.052], [2.698, 1.906, 9.369], [10.188, 3.272, 10.398], [2.839, 4.488, 9.665], [4.524, 5.756, 8.012], [6.418, 7.709, 9.899], [1.927, 6.921, 9.208], [7.112, 9.585, 8.12], [10.054, 4.13, 5.667], [6.538, 7.466, 1.894], [1.585, 8.908, 0.237], [3.011, 3.621, 3.057], [5.025, 8.317, 3.885], [7.206, 6.116, 8.053], [3.163, 0.821, 6.823], [4.329, 0.69, 0.449], [0.717, 0.269, 10.882], [6.09, 1.57, 6.49], [4.818, 3.015, 4.768], [8.965, 2.125, 6.919], [8.701, 6.068, 10.228], [8.667, 0.436, 8.857], [4.889, 0.896, 8.8], [7.569, 4.83, 2.234], [4.8, 3.055, 10.503], [9.577, 9.687, 7.411], [7.874, 10.877, 3.953], [1.568, 5.381, 1.624], [10.784, 6.305, 7.863], [3.984, 8.073, 1.365], [3.25, 6.558, 4.808], [7.571, 3.123, 4.895], [1.692, 1.443, 4.639], [1.66, 7.792, 6.84], [8.028, 2.115, 2.46], [0.62, 0.096, 6.604], [8.212, 6.888, 3.796]], "Si": [[0.768, 6.554, 2.51], [5.917, 8.977, 9.051], [8.75, 0.9, 3.335], [3.308, 4.715, 8.145], [6.143, 2.967, 5.704], [2.521, 8.782, 1.542], [7.208, 6.321, 9.726], [5.303, 8.463, 2.256], [9.092, 2.872, 5.484], [3.657, 1.727, 8.043], [1.831, 3.797, 1.909], [7.044, 6.251, 2.942], [4.231, 11.125, 1.915], [4.785, 6.831, 4.627], [1.449, 10.19, 10.233], [3.186, 3.095, 10.392], [7.055, 3.289, 1.929], [8.644, 9.913, 8.715], [5.891, 5.808, 7.137], [4.458, 11.108, 10.119], [1.246, 6.543, 7.815], [1.975, 0.282, 5.737], [6.299, 3.619, 10.248], [4.356, 2.737, 3.271]], "Sr": [[9.432, 4.23, 8.495], [9.681, 1.092, 11.05], [5.18, 10.252, 5.898], [9.777, 6.603, 5.574], [1.466, 4.081, 5.066], [9.487, 8.983, 3.11], [9.811, 4.659, 0.992], [10.714, 7.59, 10.239]]}}, "run_times": ["melt and quench on the learned potential PET-MAD-S 1.6 (with VASP's single points, to correct its pressure), 6 runs (100 to 102 atoms): 6,929 to 8,523 s each on 4 vCPUs (AMD EPYC).", "r²SCAN+rVV10 relaxation in VASP, 6 runs (100 to 102 atoms): 207 to 517 s each on 16 vCPUs (Intel Xeon).", "r²SCAN response to a field in VASP, 4 runs (100 atoms): 1,174 to 1,664 s each on 16 vCPUs (AMD EPYC).", "r²SCAN+rVV10 force constants in VASP, 4 runs (100 atoms): 427 to 772 s each on 16 vCPUs (AMD EPYC, Intel Xeon).", "r²SCAN+rVV10 elastic constants in VASP, 6 runs (100 to 102 atoms): 700 to 1,187 s each on 16 vCPUs (AMD EPYC, Intel Xeon).", "HSE06 levels in VASP, 4 runs (100 atoms): 140 to 193 s each on 16 vCPUs (AMD EPYC, Intel Xeon).", "r²SCAN optical spectrum in VASP, 4 runs (100 atoms): 312 to 551 s each on 16 vCPUs (AMD EPYC, Intel Xeon).", "r²SCAN response to a field in VASP (again, by damped steps, as the Born charges had missed their sum rule) (100 atoms): 1,530 s on 16 vCPUs (AMD EPYC)."]}